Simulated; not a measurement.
{"material": "amorphous SiO₂/largely crystalline HfO₂ with an oxide layer of U, at 10.9×10¹⁴ cations/cm²", "family": "thinner and thicker dipole layers between amorphous silica and largely crystalline hafnia", "design": {"dopant": "U", "codopant": null, "share": 50, "cations": 12}, "added_cations_1e14_per_cm2": {"U": 10.88}, "method": "Learned potentials made this structure. NEP89 quenched the two films, and PET-MAD relaxed them, and then, with every mass set to 25 u, melted the middle of the stack at 5000 K, held it at 3200 K for 4.5 ps, cooled it to 1400 K in 9 ps and then to 100 K, and relaxed it. r²SCAN at 500 eV (PAW, Γ point, dipole correction) then relaxed it for up to 12 steps, towards 0.12 eV/Å. Atoms tagged 0 stayed where the potentials put them, and those tagged 2 moved as one body. The undoped stacks' and crystalline oxides' values were calculated beforehand in the DFT code, with the same PAW files. A threshold shift is the vacuum step of a blank, which is the same stack with a layer of HfO₂, less this stack's. The blank's layer has as many cations as this one. What HSE06 adds to the blank is taken from a blank with eight. No cell was tested for whether bonds still join the silica to the hafnia.", "check_against_measurements": "At this dose the method failed its check. With La, Al and Y, mean shifts from the blank were 0.37 V off, where predicting no shift gives 0.29, though the three came out in the measured order. From the stack with no layer, which wasn't the check's zero, they were 0.20 V off. The measured values were interpolated or scaled from other doses, and the other elements and quantities are unchecked at this one. No measured shift was compared for U.", "limits": "There is no silicon channel, gate metal or fixed charge, and the layer was put at the interface by hand. The potentials have no explicit long-range electrostatics. PET-MAD's energies favour large dipoles more than r²SCAN's do, so it probably exaggerates differences between layers. The slab's free faces can set its gap. The melt's height is fixed by an assumed volume for each oxide, which the added thickness mostly repeats.", "note": "This is one small glass. Its step scatters from glass to glass by 0.6 to 1.2 V, depending on the layer, so only the mean of many is a prediction. A state's shares are as the DFT code divides it among the atoms, and another division would give other shares.", "zero_of_the_shifts": "The blank only adds HfO₂ to HfO₂, which should shift nothing, yet its vacuum step lies 0.41 ± 0.05 V from that of the stack with no layer, for an unknown cause. So the zero of these shifts is unsure by about that much, and those from the blank were mostly more negative than the measured ones. This layer's mean shift is negative from the blank and positive from the stack with no layer, so the calculation doesn't show which way it moves a threshold.", "threshold_shift_of_all_cells_V": {"mean": -0.301, "standard_error": 0.068, "cells": 117, "mean_from_the_stack_with_no_layer": 0.096}, "r2SCAN": {"vacuum_step_hafnia_less_silica_eV": -0.797, "slab_gap_eV": 1.415, "highest_filled_state_shares": {"Si": 0.0, "O": 0.95, "Hf": 0.05, "U": 0.0}, "lowest_empty_state_shares": {"Si": 0.0, "O": 0.1, "Hf": 0.0, "U": 0.9}, "threshold_shift_V": -1.055, "largest_force_left_eV_per_angstrom": 0.04, "dopants": {"U": {"effective_coordination_number": 4.82, "oxygen_bond_angstrom": 2.037, "share_of_its_oxygens_on_Si": 0.16, "share_of_its_oxygens_on_Hf": 0.54}}, "Si_O_Si_bridges": 43, "oxygens_on_one_Si": 10, "O_O_bonds": 0}, "structure_from_the_learned_potentials": {"cell_angstrom": [10.5, 10.5, 33.0], "elements": "Si O O O O O O Si O Si O O Si O Si Si O O O O O O O Si O Si Si Si O Si O O Si O Si O O O Si Si O O O O O O Si Si O O O O O O Si Si O O O O O Si Si O O O O Si O Si O Si Hf O O Hf O O Hf Hf Hf O O Hf O O Hf O O O O O O Hf Hf O O Hf O O O O O O O O Hf O O Hf O O Hf Hf O O Hf O O O O O O Hf O Hf O O O Hf O O O Hf Hf Hf Hf O O O O O Hf Hf O U O O O O O U O O O O O O O O U O O O U U O O O O O O O U O U U O O O O O O O O U O U U U O O", "tags": "111010101010111010011001010101100011111010010110000111001101001101000001211112221112221121212212111211121112221221221211222121111212212121212222111111111111111111111111111111111111111111111111", "positions_angstrom": [[7.321, 4.584, 12.177], [7.208, 7.578, 14.144], [4.834, 7.234, 10.856], [4.388, 4.452, 6.356], [1.091, 5.416, 21.411], [7.135, 4.186, 6.289], [6.787, 9.017, 10.042], [8.097, 5.47, 6.665], [6.483, 8.384, 16.704], [2.338, 1.19, 6.101], [6.024, 1.248, 10.079], [5.652, 2.505, 7.734], [5.293, 8.374, 9.8], [7.389, 6.607, 10.086], [7.907, 1.999, 13.939], [0.326, 8.301, 8.726], [2.11, 3.531, 15.461], [5.387, 7.601, 8.334], [7.51, 8.94, 7.267], [8.431, 0.65, 13.156], [0.949, 4.339, 12.034], [2.685, 3.723, 8.069], [7.8, 0.941, 7.858], [10.024, 0.558, 12.755], [9.202, 10.196, 5.712], [4.514, 0.688, 10.516], [0.176, 9.542, 6.043], [1.626, 5.73, 12.566], [9.549, 5.746, 5.964], [1.064, 2.759, 11.6], [8.387, 8.167, 11.887], [5.148, 8.707, 6.072], [6.307, 1.23, 8.506], [0.181, 9.492, 7.658], [1.153, 8.672, 11.467], [5.816, 5.206, 12.292], [9.38, 8.248, 9.476], [1.0, 7.105, 11.864], [7.349, 5.179, 9.38], [5.132, 10.328, 6.328], [3.175, 5.582, 12.076], [1.743, 5.409, 6.128], [5.978, 4.854, 8.57], [1.174, 2.691, 9.951], [0.517, 6.892, 7.936], [3.485, 1.67, 9.715], [4.617, 6.292, 12.147], [0.481, 6.482, 6.362], [0.49, 7.967, 5.576], [2.345, 2.781, 5.643], [3.814, 0.568, 5.783], [4.299, 9.626, 10.049], [1.404, 8.655, 9.856], [7.506, 3.232, 13.004], [2.765, 4.144, 6.498], [6.256, 7.944, 7.004], [7.596, 4.168, 10.612], [9.716, 5.591, 19.816], [8.501, 5.274, 8.24], [4.452, 0.7, 12.127], [6.557, 0.323, 5.666], [7.849, 10.387, 6.596], [8.442, 7.238, 13.19], [8.391, 5.673, 12.748], [1.267, 0.123, 5.471], [10.182, 1.962, 11.942], [5.297, 0.058, 7.954], [2.272, 2.344, 8.814], [1.971, 1.234, 7.684], [5.749, 4.013, 7.18], [7.004, 6.656, 6.385], [8.048, 8.053, 10.336], [10.006, 2.314, 27.094], [3.244, 5.332, 17.629], [1.893, 4.058, 23.961], [3.395, 3.283, 20.848], [7.317, 0.509, 23.744], [3.608, 4.063, 27.52], [2.166, 7.562, 25.998], [4.757, 5.811, 27.086], [10.344, 7.263, 20.823], [8.434, 8.063, 21.046], [9.94, 3.709, 22.842], [10.005, 5.813, 27.102], [6.006, 5.812, 25.502], [6.048, 0.561, 27.468], [0.915, 2.323, 23.427], [10.424, 9.31, 16.396], [8.857, 7.564, 27.529], [7.185, 3.996, 23.762], [8.86, 0.57, 27.528], [1.973, 0.624, 23.873], [8.858, 4.062, 27.524], [4.755, 9.309, 27.092], [5.505, 8.843, 23.539], [0.756, 9.307, 25.517], [1.638, 3.699, 19.17], [8.229, 2.405, 22.997], [1.58, 2.805, 21.593], [0.8, 4.065, 27.467], [7.515, 8.086, 23.772], [9.864, 6.76, 22.728], [2.053, 7.278, 19.984], [3.284, 9.31, 25.704], [1.974, 7.507, 23.754], [10.268, 8.769, 19.236], [10.4, 3.791, 20.696], [8.536, 2.314, 25.705], [0.8, 0.563, 27.467], [7.422, 7.564, 25.995], [9.772, 1.157, 23.359], [3.608, 7.561, 27.519], [10.007, 9.313, 27.104], [5.746, 5.391, 23.024], [8.535, 9.316, 25.718], [3.28, 5.812, 25.703], [6.541, 7.721, 20.125], [0.763, 2.312, 25.511], [0.133, 4.656, 16.974], [8.444, 0.376, 21.241], [0.754, 5.816, 25.515], [3.287, 2.31, 25.71], [6.049, 4.068, 27.467], [0.919, 5.793, 23.367], [3.609, 0.56, 27.523], [1.908, 9.389, 22.94], [6.268, 9.252, 21.705], [5.533, 5.813, 15.928], [9.307, 6.991, 16.612], [7.423, 0.564, 26.0], [4.823, 7.09, 23.539], [8.534, 5.815, 25.714], [6.048, 7.558, 27.463], [9.95, 0.807, 16.024], [7.42, 4.065, 25.995], [9.035, 5.359, 17.936], [4.755, 2.312, 27.099], [3.08, 1.418, 19.61], [6.009, 2.318, 25.516], [4.304, 1.72, 21.807], [0.799, 7.564, 27.476], [6.009, 9.308, 25.51], [2.17, 4.061, 25.994], [2.172, 0.56, 25.996], [4.602, 8.899, 19.776], [5.244, 4.75, 17.698], [2.07, 8.814, 14.728], [0.395, 0.487, 14.15], [9.412, 0.523, 18.143], [7.246, 4.531, 17.748], [7.039, 1.844, 17.579], [8.552, 8.838, 17.635], [6.446, 6.234, 21.421], [2.486, 9.351, 12.156], [3.864, 7.958, 16.832], [9.307, 3.236, 18.844], [0.982, 1.546, 17.178], [3.409, 1.252, 14.994], [1.438, 5.982, 14.161], [8.961, 2.301, 15.114], [5.454, 7.785, 15.22], [8.102, 10.276, 16.173], [7.34, 9.581, 18.978], [6.212, 1.252, 20.078], [8.486, 9.499, 22.572], [2.946, 0.186, 13.565], [3.926, 9.701, 22.756], [4.74, 0.229, 17.642], [4.713, 3.845, 19.413], [6.44, 1.673, 14.673], [4.284, 4.41, 22.217], [2.188, 9.633, 18.24], [0.088, 9.114, 22.1], [1.03, 0.215, 19.197], [5.19, 6.586, 18.881], [3.115, 7.506, 18.468], [0.685, 7.562, 15.437], [2.237, 9.952, 20.982], [4.971, 9.762, 14.793], [10.497, 9.77, 11.848], [7.908, 7.087, 18.695], [4.534, 7.219, 13.497], [2.154, 1.884, 12.421], [0.071, 1.436, 20.225], [4.598, 3.008, 16.78], [5.561, 0.963, 16.245], [8.313, 2.991, 21.094], [7.987, 1.695, 19.332], [4.379, 0.139, 20.703], [1.873, 3.573, 17.219], [1.418, 7.132, 17.222], [9.796, 7.704, 13.947]]}, "structure_after_r2SCAN": {"cell_angstrom": [10.5, 10.5, 33.0], "elements": "Si O O O O O O Si O Si O O Si O Si Si O O O O O O O Si O Si Si Si O Si O O Si O Si O O O Si Si O O O O O O Si Si O O O O O O Si Si O O O O O Si Si O O O O Si O Si O Si Hf O O Hf O O Hf Hf Hf O O Hf O O Hf O O O O O O Hf Hf O O Hf O O O O O O O O Hf O O Hf O O Hf Hf O O Hf O O O O O O Hf O Hf O O O Hf O O O Hf Hf Hf Hf O O O O O Hf Hf O U O O O O O U O O O O O O O O U O O O U U O O O O O O O U O U U O O O O O O O O U O U U U O O", "tags": "111010101010111010011001010101100011111010010110000111001101001101000001211112221112221121212212111211121112221221221211222121111212212121212222111111111111111111111111111111111111111111111111", "positions_angstrom": [[7.315, 4.525, 12.15], [7.152, 7.5, 14.099], [4.835, 7.209, 10.847], [4.388, 4.452, 6.356], [1.074, 5.395, 21.376], [7.135, 4.186, 6.289], [6.784, 8.998, 10.046], [8.097, 5.47, 6.665], [6.431, 8.368, 16.595], [2.338, 1.19, 6.101], [6.018, 1.237, 10.083], [5.652, 2.505, 7.734], [5.293, 8.358, 9.796], [7.388, 6.583, 10.093], [7.884, 1.942, 13.937], [0.326, 8.301, 8.726], [1.988, 3.458, 15.446], [5.387, 7.601, 8.334], [7.51, 8.94, 7.267], [8.421, 0.6, 13.149], [0.932, 4.276, 12.061], [2.685, 3.723, 8.069], [7.8, 0.941, 7.858], [10.01, 0.504, 12.733], [9.202, 10.196, 5.712], [4.51, 0.671, 10.492], [0.176, 9.542, 6.043], [1.629, 5.677, 12.529], [9.549, 5.746, 5.964], [1.042, 2.712, 11.586], [8.37, 8.14, 11.887], [5.148, 8.707, 6.072], [6.307, 1.23, 8.506], [0.181, 9.492, 7.658], [1.155, 8.62, 11.455], [5.802, 5.14, 12.246], [9.381, 8.239, 9.481], [0.988, 7.046, 11.83], [7.354, 5.161, 9.375], [5.132, 10.328, 6.328], [3.16, 5.504, 11.99], [1.743, 5.409, 6.128], [5.978, 4.854, 8.57], [1.167, 2.677, 9.947], [0.517, 6.892, 7.936], [3.477, 1.666, 9.724], [4.599, 6.22, 12.091], [0.481, 6.482, 6.362], [0.49, 7.967, 5.576], [2.345, 2.781, 5.643], [3.814, 0.568, 5.783], [4.296, 9.609, 10.038], [1.414, 8.639, 9.85], [7.506, 3.184, 13.0], [2.765, 4.144, 6.498], [6.256, 7.944, 7.004], [7.606, 4.126, 10.59], [9.706, 5.511, 19.76], [8.501, 5.274, 8.24], [4.429, 0.647, 12.118], [6.557, 0.323, 5.666], [7.849, 10.387, 6.596], [8.41, 7.181, 13.164], [8.378, 5.619, 12.723], [1.267, 0.123, 5.471], [10.167, 1.902, 11.916], [5.297, 0.058, 7.954], [2.272, 2.344, 8.814], [1.971, 1.234, 7.684], [5.749, 4.013, 7.18], [7.004, 6.656, 6.385], [8.045, 8.032, 10.33], [10.016, 2.296, 27.044], [3.267, 5.245, 17.582], [1.931, 4.046, 23.905], [3.449, 3.242, 20.818], [7.38, 0.504, 23.663], [3.618, 4.045, 27.47], [2.176, 7.544, 25.949], [4.766, 5.793, 27.036], [10.35, 7.177, 20.794], [8.411, 8.015, 20.991], [9.989, 3.715, 22.822], [10.014, 5.796, 27.052], [6.016, 5.794, 25.452], [6.058, 0.543, 27.418], [0.976, 2.295, 23.39], [10.468, 9.232, 16.37], [8.866, 7.547, 27.479], [7.216, 4.009, 23.727], [8.87, 0.552, 27.478], [2.004, 0.594, 23.821], [8.867, 4.044, 27.474], [4.765, 9.291, 27.042], [5.461, 8.8, 23.513], [0.766, 9.289, 25.467], [1.659, 3.67, 19.177], [8.274, 2.402, 23.028], [1.63, 2.779, 21.553], [0.809, 4.047, 27.417], [7.47, 8.061, 23.711], [9.836, 6.748, 22.679], [2.015, 7.282, 19.976], [3.294, 9.292, 25.655], [1.933, 7.472, 23.698], [10.209, 8.71, 19.176], [10.45, 3.747, 20.669], [8.545, 2.297, 25.655], [0.81, 0.546, 27.417], [7.431, 7.546, 25.945], [9.83, 1.139, 23.227], [3.618, 7.544, 27.469], [10.017, 9.295, 27.054], [5.754, 5.374, 23.03], [8.544, 9.298, 25.668], [3.29, 5.794, 25.653], [6.498, 7.667, 20.094], [0.772, 2.295, 25.461], [0.124, 4.571, 16.968], [8.435, 0.224, 21.112], [0.764, 5.798, 25.465], [3.296, 2.293, 25.66], [6.059, 4.051, 27.417], [0.866, 5.733, 23.354], [3.618, 0.542, 27.473], [1.864, 9.347, 22.919], [6.237, 9.219, 21.661], [5.51, 5.774, 15.878], [9.31, 6.906, 16.564], [7.432, 0.547, 25.95], [4.786, 7.059, 23.516], [8.543, 5.797, 25.664], [6.058, 7.54, 27.413], [9.969, 0.741, 15.986], [7.429, 4.047, 25.945], [9.004, 5.289, 17.895], [4.765, 2.294, 27.049], [3.153, 1.372, 19.58], [6.019, 2.3, 25.466], [4.338, 1.67, 21.786], [0.808, 7.546, 27.427], [6.019, 9.29, 25.46], [2.18, 4.044, 25.944], [2.181, 0.543, 25.946], [4.558, 8.809, 19.745], [5.241, 4.7, 17.662], [2.042, 8.76, 14.723], [0.396, 0.441, 14.12], [9.383, 0.449, 18.123], [7.235, 4.414, 17.67], [6.951, 1.682, 17.536], [8.512, 8.76, 17.584], [6.424, 6.211, 21.408], [2.499, 9.26, 12.146], [3.836, 7.927, 16.816], [9.27, 3.17, 18.8], [0.974, 1.463, 17.184], [3.386, 1.251, 14.951], [1.49, 5.957, 14.125], [8.941, 2.231, 15.114], [5.389, 7.72, 15.152], [8.164, 10.172, 16.111], [7.246, 9.456, 18.893], [6.244, 1.22, 20.049], [8.473, 9.439, 22.502], [2.947, 0.135, 13.532], [3.887, 9.645, 22.674], [4.594, 0.163, 17.554], [4.783, 3.766, 19.378], [6.41, 1.62, 14.645], [4.337, 4.362, 22.176], [2.127, 9.566, 18.224], [0.102, 9.059, 21.98], [0.931, 0.106, 19.195], [5.162, 6.526, 18.85], [3.089, 7.471, 18.45], [0.679, 7.489, 15.413], [2.218, 9.969, 20.941], [4.837, 9.714, 14.718], [10.496, 9.708, 11.852], [7.864, 6.994, 18.633], [4.471, 7.126, 13.455], [2.125, 1.803, 12.402], [0.054, 1.412, 20.203], [4.514, 2.91, 16.764], [5.438, 0.956, 16.202], [8.341, 2.889, 21.092], [7.963, 1.695, 19.305], [4.33, 0.083, 20.672], [1.854, 3.489, 17.211], [1.425, 7.024, 17.234], [9.758, 7.612, 13.949]]}, "run_times": ["melt and quench of 2 cells with the learned potential PET-MAD, 64 runs (192 atoms): 3,184 to 7,906 s each on 4 vCPUs (AMD EPYC, Intel Xeon).", "r²SCAN relaxation, 128 runs (192 atoms): 1,016 to 10,690 s each on 16 vCPUs (AMD EPYC, Intel Xeon).", "HSE06 single point, 4 runs (192 atoms): 844 to 1,442 s each on 16 vCPUs (AMD EPYC)."]}